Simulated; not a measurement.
{"material": "amorphous C₅₆H₂₁Si₁₈N₅ at 2.207 g/cm³", "family": "covalent amorphous films", "design": {"base": "C", "second": "N", "second_percent": 5, "third": "Si", "third_percent": 18, "fourth": "H", "fourth_percent": 21, "packing": 82}, "nominal_atomic_percent": {"C": 56.0, "H": 21.0, "N": 5.0, "Si": 18.0}, "method": "One cell of this glass, which learned potentials quenched from the melt and DFT then relaxed. One cell's values scatter about the glass's. Springs hindered gas molecules from forming while it was hot, and where there is Si they also hinder any O from bonding to C or H. The density is an input. So fast a quench leaves far more dangling bonds than a real film has, and the composition may really crystallise or unmix. VASP then calculated the cells in r²SCAN+rVV10 at one k-point, without spin. A cell counts as relaxed if no force is over 0.15 eV/Å. A learned potential proposes how the ions follow a strain or a field, and directions in which it slides are pinned. That can leave one cell's modulus a fifth too high. The moduli are Voigt's averages, an upper bound. Neighbours are counted within 0.4 Å of the sum of their covalent radii but not across four-membered rings, and their means are over the atoms other than hydrogen. The mean bond length averages each kind of bond's median, and leaves out bonds to hydrogen. The formation energy is from the elements' crystals and molecules, whose runs had their own cutoff and k-meshes, with no correction. The electrons' responses are plain r²SCAN's. The spectrum is of independent electrons on a finer mesh, with the empty bands raised by HSE06's shift. The index is at 633 nm, from ε∞ in a finite field, with that spectrum's dispersion. A defect's absorption can pull a cell's index below √ε∞.", "check_against_measurements": {"summary": "Against measurements on deposited films, at their measured densities, this method's mean error, and its root-mean-square error in a change, were: Young's modulus 15% high and 31% (9 cases, and 4 with no value); index 31% high and 76% (10 cases, and 7 with no value); dielectric constant κ 4% low and 23% (13 cases, and 1 with no value). Over amorphous materials of all sorts, they were 1% high and 2% for 50 bond lengths, and 1% high and 13% for 53 coordination numbers. The index did no better than predicting no change. No formation energy or thermal conductivity was compared.", "properties": {"Young's modulus": {"bar": "missed, with an error in a change of 31%, against a bar of 22% and 143% for predicting no change", "least_change_taken_as_resolved": "37%"}, "dielectric constant κ": {"bar": "missed, with an error in a change of 23%, against a bar of 15% and 40% for predicting no change", "least_change_taken_as_resolved": "27%"}, "mean bond length": {"bar": "missed, with an error in a change of 2.7% among films, against a bar of 2% and 22% for predicting no change", "least_change_taken_as_resolved": "4%"}, "mean coordination number": {"bar": "missed, with an error in a change of 13% (15% among films), against a bar of 10% and 69% for predicting no change", "least_change_taken_as_resolved": "17%"}}, "failed": {"refractive index": "an error in a change of 76%, against a bar of 3.5% and 18% for predicting no change"}}, "atoms_in_the_cell": {"C": 65, "H": 24, "N": 6, "Si": 21}, "density_g_per_cm3": 2.207, "youngs_modulus_gpa": 168.663, "mean_coordination": 3.413, "mean_bond_length_angstrom": 1.691, "formation_energy_ev_per_atom": 0.197, "pressure_gpa": -1.298, "bulk_modulus_gpa": 107.491, "shear_modulus_gpa": 68.092, "hse06_gap_between_levels_at_gamma_ev": 0.405, "failures": ["It gave no response to a field. The electrons didn't reach self-consistency."], "structure_from_the_learned_potential": {"cubic_cell_side_angstrom": 10.362, "positions_angstrom": {"C": [[10.23, 0.342, 3.968], [2.919, 0.022, 8.014], [0.667, 5.069, 4.997], [4.925, 2.617, 5.314], [9.08, 8.315, 3.391], [3.834, 6.5, 4.523], [6.531, 9.481, 2.352], [5.955, 3.576, 5.573], [7.924, 4.32, 9.03], [9.192, 4.086, 2.348], [3.015, 5.141, 7.635], [0.001, 3.184, 6.448], [5.307, 8.661, 8.822], [7.936, 4.033, 6.761], [9.945, 3.038, 7.76], [6.522, 4.011, 4.348], [3.155, 6.651, 3.225], [8.119, 6.291, 2.531], [1.462, 4.169, 4.213], [2.621, 4.109, 9.93], [6.592, 3.715, 6.804], [4.765, 7.722, 6.534], [5.751, 6.658, 6.757], [8.752, 0.238, 0.903], [0.56, 0.894, 2.848], [3.921, 0.215, 4.546], [8.144, 4.923, 10.304], [2.807, 7.948, 2.895], [4.886, 2.321, 3.918], [2.108, 4.274, 2.926], [3.964, 7.615, 5.341], [4.06, 0.531, 5.936], [9.993, 4.398, 5.712], [1.106, 2.782, 4.353], [8.732, 3.836, 7.99], [9.799, 0.08, 7.628], [8.368, 5.084, 3.081], [7.186, 9.78, 5.649], [4.205, 1.122, 3.501], [10.272, 0.945, 5.279], [5.721, 3.342, 3.245], [7.803, 4.628, 4.377], [0.388, 7.338, 6.125], [0.472, 2.233, 5.451], [8.574, 4.488, 5.589], [4.343, 1.853, 6.32], [9.436, 9.318, 8.465], [3.853, 9.968, 7.118], [5.216, 2.22, 9.194], [1.234, 2.12, 3.113], [1.879, 3.062, 2.232], [2.973, 4.026, 8.603], [0.73, 6.485, 5.084], [0.161, 7.128, 7.49], [2.885, 5.427, 2.336], [9.583, 0.143, 6.259], [6.619, 8.218, 2.838], [6.207, 9.64, 9.503], [8.671, 9.568, 5.473], [2.17, 1.274, 7.813], [4.687, 8.779, 7.482], [7.923, 7.62, 3.161], [10.117, 8.049, 8.478], [5.773, 3.517, 1.876], [9.111, 9.692, 3.962]], "H": [[6.651, 7.01, 7.271], [5.998, 6.106, 5.862], [6.969, 1.08, 7.345], [1.162, 6.993, 4.238], [7.66, 1.528, 3.073], [6.892, 9.551, 6.666], [9.949, 3.736, 3.041], [4.213, 5.515, 4.784], [8.849, 8.539, 5.781], [8.609, 3.191, 2.103], [3.88, 4.988, 2.124], [2.083, 1.445, 6.739], [5.8, 7.514, 2.75], [9.112, 2.599, 10.127], [0.213, 3.708, 10.355], [1.762, 9.299, 5.048], [10.01, 7.797, 3.198], [2.819, 9.83, 8.943], [2.332, 5.967, 7.825], [0.327, 6.115, 7.858], [6.87, 0.431, 5.4], [2.934, 4.806, 6.603], [0.468, 8.381, 5.865], [6.634, 9.097, 5.01]], "N": [[0.857, 8.981, 0.749], [0.536, 6.145, 0.519], [0.915, 1.437, 10.278], [3.115, 7.302, 0.145], [8.596, 7.875, 0.229], [5.985, 6.482, 0.545]], "Si": [[3.73, 2.357, 8.064], [9.831, 4.736, 0.705], [5.58, 10.142, 0.942], [2.503, 8.616, 1.238], [0.254, 0.266, 1.052], [7.998, 1.708, 0.049], [4.751, 7.143, 9.812], [4.781, 5.693, 8.06], [7.702, 6.573, 0.732], [6.083, 3.853, 8.639], [8.174, 9.388, 9.925], [6.255, 4.703, 0.543], [7.996, 0.163, 2.624], [2.256, 2.476, 0.55], [10.301, 7.689, 10.32], [0.487, 1.516, 8.552], [3.051, 8.952, 4.426], [3.541, 0.597, 1.651], [5.701, 2.129, 0.652], [2.271, 5.781, 0.558], [6.533, 0.992, 8.731]]}}, "structure_relaxed_by_dft": {"cubic_cell_side_angstrom": 10.362, "positions_angstrom": {"C": [[10.254, 0.336, 3.98], [2.85, 10.338, 7.989], [0.68, 5.09, 4.967], [4.961, 2.58, 5.324], [9.064, 8.291, 3.445], [3.888, 6.486, 4.495], [6.509, 9.522, 2.37], [5.997, 3.54, 5.6], [7.931, 4.355, 9.034], [9.164, 4.102, 2.352], [3.033, 5.142, 7.582], [0.016, 3.213, 6.438], [5.289, 8.674, 8.831], [7.949, 4.067, 6.798], [9.944, 3.063, 7.766], [6.565, 3.995, 4.37], [3.192, 6.648, 3.197], [8.059, 6.31, 2.548], [1.457, 4.186, 4.174], [2.622, 4.117, 9.895], [6.604, 3.699, 6.838], [4.787, 7.715, 6.533], [5.781, 6.652, 6.786], [8.726, 0.261, 0.927], [0.57, 0.882, 2.847], [3.928, 0.203, 4.543], [8.152, 4.979, 10.282], [2.861, 7.948, 2.872], [4.924, 2.289, 3.923], [2.113, 4.289, 2.895], [4.019, 7.598, 5.314], [4.036, 0.516, 5.928], [10.014, 4.418, 5.719], [1.087, 2.804, 4.318], [8.751, 3.838, 8.013], [9.771, 0.119, 7.649], [8.353, 5.113, 3.103], [7.208, 9.704, 5.713], [4.211, 1.112, 3.486], [10.294, 0.958, 5.288], [5.767, 3.327, 3.267], [7.823, 4.65, 4.406], [0.369, 7.347, 6.106], [0.488, 2.255, 5.445], [8.592, 4.538, 5.629], [4.324, 1.844, 6.315], [9.44, 9.34, 8.501], [3.808, 9.943, 7.102], [5.185, 2.182, 9.134], [1.217, 2.134, 3.088], [1.872, 3.071, 2.202], [2.956, 4.03, 8.562], [0.747, 6.493, 5.065], [0.164, 7.142, 7.477], [2.909, 5.432, 2.31], [9.6, 0.162, 6.274], [6.593, 8.253, 2.841], [6.234, 9.634, 9.476], [8.698, 9.566, 5.498], [2.139, 1.254, 7.813], [4.664, 8.771, 7.468], [7.888, 7.634, 3.2], [10.064, 8.04, 8.462], [5.815, 3.515, 1.9], [9.11, 9.694, 3.982]], "H": [[6.691, 7.018, 7.272], [6.041, 6.088, 5.895], [6.963, 1.085, 7.312], [1.229, 6.998, 4.239], [7.653, 1.552, 3.154], [6.958, 9.501, 6.752], [9.947, 3.779, 3.037], [4.267, 5.496, 4.75], [8.924, 8.536, 5.8], [8.591, 3.185, 2.15], [3.903, 4.985, 2.114], [2.045, 1.457, 6.739], [5.788, 7.54, 2.682], [9.048, 2.667, 10.174], [0.179, 3.703, 10.346], [1.754, 9.154, 4.991], [9.988, 7.741, 3.295], [2.712, 9.763, 8.906], [2.346, 5.973, 7.755], [0.394, 6.143, 7.861], [6.827, 0.329, 5.433], [2.951, 4.794, 6.548], [0.427, 8.391, 5.831], [6.689, 8.953, 5.116]], "N": [[0.833, 8.982, 0.75], [0.532, 6.153, 0.516], [0.893, 1.449, 10.281], [3.097, 7.345, 0.125], [8.575, 7.884, 0.264], [5.947, 6.475, 0.524]], "Si": [[3.693, 2.345, 8.049], [9.83, 4.747, 0.713], [5.584, 10.165, 0.911], [2.482, 8.658, 1.232], [0.234, 0.269, 1.054], [7.97, 1.723, 0.067], [4.719, 7.153, 9.807], [4.778, 5.683, 8.056], [7.672, 6.584, 0.744], [6.063, 3.835, 8.667], [8.19, 9.398, 9.943], [6.227, 4.686, 0.555], [7.987, 0.192, 2.668], [2.256, 2.48, 0.53], [10.279, 7.693, 10.312], [0.452, 1.515, 8.559], [3.092, 8.935, 4.411], [3.548, 0.603, 1.639], [5.708, 2.178, 0.59], [2.269, 5.796, 0.532], [6.541, 0.986, 8.708]]}}, "run_times": ["melt and quenches on learned NEPs in LAMMPS, and an anneal on PET-MAD-S 1.6, 6 runs (114 to 116 atoms): 2,973 to 5,515 s each on 4 vCPUs (AMD EPYC, Intel Xeon).", "r²SCAN+rVV10 relaxation in VASP, 6 runs (114 to 116 atoms): 362 to 1,142 s each on 16 vCPUs (AMD EPYC, Intel Xeon).", "r²SCAN response to a field in VASP, 2 runs (116 atoms): 1,622 to 1,940 s each on 16 vCPUs (AMD EPYC, Intel Xeon).", "r²SCAN+rVV10 force constants in VASP, 2 runs (116 atoms): 712 to 819 s each on 16 vCPUs (AMD EPYC, Intel Xeon).", "r²SCAN+rVV10 elastic constants in VASP, 6 runs (114 to 116 atoms): 578 to 1,196 s each on 16 vCPUs (AMD EPYC, Intel Xeon).", "HSE06 levels in VASP, 4 runs (116 atoms): 74 to 97 s each on 16 vCPUs (AMD EPYC, Intel Xeon).", "r²SCAN optical spectrum in VASP, 4 runs (116 atoms): 315 to 481 s each on 16 vCPUs (AMD EPYC, Intel Xeon).", "r²SCAN response to a field in VASP, with no result, 2 runs: 4,586 to 7,652 s each on 16 vCPUs (AMD EPYC)."]}